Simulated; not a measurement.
{"formula": "Ni8Rh2Ge", "space_group": "C2/m", "property": "relaxed structure and formation energy", "method": {"name": "r²SCAN", "program": "dft", "known_error": "On magnetic metals in our tests, it missed measured formation enthalpies by 0.08 eV per atom and volumes by 2% on average. Its competing phases and elements may have used any of our builds. Put on one zero, their energies agreed within 0.13 meV per atom in nine of ten, but about one magnetic run in fifty ended in another state."}, "notes": ["A learned potential took the relaxation's first steps, and DFT finished it. No distortion of lower symmetry was looked for, except any that an order of spins or orbitals brings, so the crystal may be unstable against one.", "The hull is built from a list of measured and predicted phases of these elements, in the same method. Most of those were relaxed by a learned potential and then loosely by DFT, which in a few left the potential's cell as it was.", "In our tests the cohesive energies of 22 transition metals missed by 0.4 eV per atom on average, and a compound carries its elements' errors in proportion.", "The states at the Fermi level are averaged over about 0.1 eV.", "A label such as Ni1 counts that element's sites, in the structure's order.", "The formation energy is relative to ferromagnetic fcc Ni, fcc Rh and diamond Ge.", "Our list of phases has no other structure of this formula, so none was compared.", "The calculation leaves out spin–orbit coupling, which is strong on Rh, and can change or remove the moments, and with them the order and any gap.", "r²SCAN can give a metal moments that are too large, or that the real one lacks, and can choose the wrong order."], "values": {"formation_energy_eV_per_atom": -0.053, "energy_above_hull_meV_per_atom": 74, "cohesive_energy_eV_per_atom": 4.78, "band_gap_eV": 0.0, "states_at_fermi_level_per_eV_per_atom": 1.03, "unenhanced_sommerfeld_coefficient_mJ_per_K2_per_mol_of_atoms": 2.42, "density_g_per_cm3": 9.89, "volume_Å3_per_atom": 11.42, "magnetic_order": "ferromagnetic", "kind_of_order_is_decided_in_this_method": true, "net_moment_μB_per_formula_unit": 5.93, "dimensions_of_bonding": 3, "is_polar": false, "nearest_neighbours_Å": {"Ni–Ni": 2.48, "Ni–Rh": 2.48, "Ni–Ge": 2.49}, "neighbours": {"Ni1": "8 Ni (3 at 2.48, 4 at 2.53 and 1 at 2.57 Å), 1 Ge at 2.49 Å and 3 Rh (2 at 2.53 and 1 at 2.61 Å) [cuboctahedron]", "Ni2": "3 Rh (1 at 2.49 and 2 at 2.52 Å), 1 Ge at 2.50 Å and 8 Ni at 2.51 to 2.59 Å [cuboctahedron]", "Ni3": "2 Ge at 2.49 Å, 7 Ni at 2.50 to 2.59 Å and 3 Rh at 2.57 Å [cuboctahedron]", "Ni4": "1 Rh at 2.48 Å, 9 Ni at 2.48 to 2.53 Å and 2 Ge at 2.54 Å [cuboctahedron]", "Rh": "10 Ni at 2.48 to 2.61 Å and 2 Rh at 2.61 Å [cuboctahedron]", "Ge": "12 Ni (6 at 2.49, 2 at 2.50 and 4 at 2.54 Å) [cuboctahedron]"}, "shortest_distances_of_other_pairs_Å": {"Ge–Ge": 3.57, "Rh–Ge": 3.58}, "lowest_mixture_of_other_formulas": [{"formula": "Ni", "share_of_atoms": 0.727}, {"formula": "Rh2Ge", "space_group": "Pnma", "share_of_atoms": 0.273, "formation_energy_eV_per_atom": -0.468, "structure_is_from": "the Materials Project"}], "energy_above_that_mixture_meV_per_atom": 74}, "structure": {"cell": {"a": 12.871, "b": 3.573, "c": 5.676, "beta": 105.8}, "sites": [["Ni", "4i", 0.0878, 0, 0.4496], ["Ni", "4i", 0.1799, 0, 0.9131], ["Ni", "4i", 0.3667, 0, 0.8225], ["Ni", "4i", 0.4554, 0, 0.2756], ["Rh", "4i", 0.276, 0, 0.3584], ["Ge", "2a", 0, 0, 0]], "relaxed_in": "r²SCAN", "before_relaxation": {"source": "a calculated one from the Alexandria database", "space_group": "C2/m", "cell": {"a": 12.945, "b": 3.627, "c": 5.74, "beta": 106.14}, "sites": [["Ni", "4i", 0.0876, 0, 0.4492], ["Ni", "4i", 0.1799, 0, 0.9115], ["Ni", "4i", 0.3667, 0, 0.8245], ["Ni", "4i", 0.456, 0, 0.2755], ["Rh", "4i", 0.2759, 0, 0.3601], ["Ge", "2a", 0, 0, 0]]}}, "run_times": {"relaxation_and_ground_state": ["The learned potential PET-OMat, first guess at the structure, which DFT may not use (11 atoms): 7 s on 4 vCPUs (Intel Xeon).", "r²SCAN single point, 2 runs (11 atoms): 26 s (80 k-points, spin-polarised) and 28 s (392 k-points, light settings) on 4 vCPUs (Intel Xeon).", "r²SCAN single point, 48 runs (spin-polarised): from 9 s (11 atoms, 432 k-points, light settings) to 9.8 min (22 atoms, 240 k-points, light settings) on 16 vCPUs, summing to 38 min.", "r²SCAN relaxation, 5 runs (spin-polarised): from 44 s (22 atoms, 144 k-points, 4 steps) to 81 s (11 atoms, 768 k-points, 4 steps) on 16 vCPUs (Intel Xeon), summing to 4.7 min.", "r²SCAN single point, 5 runs (11 atoms, 392 k-points, spin-polarised, light settings): 3.1 to 12 min each on 16 vCPUs (Intel Xeon), summing to 30 min.", "r²SCAN single point with band energies, 2 runs (11 atoms, 768 k-points, bands at 241 k-points, spin-polarised): 55 to 59 s each on 16 vCPUs (Intel Xeon).", "Together these used 20 vCPU-hours."]}}